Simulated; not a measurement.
{"formula": "Ti2NbSi", "space_group": "Cmcm", "property": "relaxed structure and formation energy", "method": {"name": "r²SCAN", "program": "dft", "known_error": "On alloys and other crystals with few anions or none in our tests, it missed measured formation enthalpies by 0.05 eV per atom and volumes by 1.5% on average. Its competing phases and elements may have used one too. Put on one zero, their energies agreed within 0.13 meV per atom in nine of ten, but about one magnetic run in fifty ended in another state."}, "notes": ["A learned potential took the relaxation's first steps, and DFT finished it. No distortion of lower symmetry was looked for, except any that an order of spins or orbitals brings, so the crystal may be unstable against one.", "The hull is built from a list of measured and predicted phases of these elements, in the same method. Most of those were relaxed by a learned potential and then loosely by DFT, which in a few left the potential's cell as it was.", "In our tests the cohesive energies of 22 transition metals missed by 0.4 eV per atom on average, and a compound carries its elements' errors in proportion.", "The states at the Fermi level are averaged over about 0.1 eV.", "The formation energy is relative to ω-Ti (lower in r²SCAN than its usual form), bcc Nb and diamond Si.", "Our list of phases has no other structure of this formula, so none was compared."], "structure": {"cell": {"a": 3.443, "b": 9.725, "c": 7.793}, "sites": [["Ti", "8f", 0, 0.1356, 0.0404], ["Nb", "4c", 0, 0.4427, 0.25], ["Si", "4c", 0, 0.7327, 0.25]], "relaxed_in": "r²SCAN", "before_relaxation": {"source": "a calculated one from the Alexandria database", "space_group": "Cmcm", "cell": {"a": 3.446, "b": 9.729, "c": 7.829}, "sites": [["Ti", "8f", 0, 0.1353, 0.0399], ["Nb", "4c", 0, 0.4432, 0.25], ["Si", "4c", 0, 0.732, 0.25]]}}, "values": {"formation_energy_eV_per_atom": -0.514, "energy_above_hull_meV_per_atom": 26, "cohesive_energy_eV_per_atom": 5.63, "band_gap_eV": 0.0, "states_at_fermi_level_per_eV_per_atom": 0.66, "unenhanced_sommerfeld_coefficient_mJ_per_K2_per_mol_of_atoms": 1.57, "density_g_per_cm3": 5.52, "volume_Å3_per_atom": 16.31, "magnetic_order": "none", "dimensions_of_bonding": 3, "is_polar": false, "nearest_neighbours_Å": {"Ti–Si": 2.55, "Nb–Si": 2.67}, "neighbours": {"Ti": "3 Si (2 at 2.55 and 1 at 2.60 Å), 6 Ti (3 at 2.71 to 2.88 and 3 at 3.27 to 3.44 Å) and 5 Nb (2 at 2.94, 2 at 3.02 and 1 at 3.40 Å)", "Nb": "3 Si (2 at 2.67 and 1 at 2.82 Å), 10 Ti (4 at 2.94, 4 at 3.02 and 2 at 3.40 Å) and 2 Nb at 3.44 Å", "Si": "6 Ti (4 at 2.55 and 2 at 2.60 Å) and 3 Nb (2 at 2.67 and 1 at 2.82 Å)"}, "shortest_distances_of_other_pairs_Å": {"Si–Si": 3.44}, "lowest_mixture_of_other_formulas": [{"formula": "TiNbSi", "space_group": "P-62m", "share_of_atoms": 0.75, "formation_energy_eV_per_atom": -0.721, "structure_is_from": "OQMD"}, {"formula": "Ti", "share_of_atoms": 0.25}], "energy_above_that_mixture_meV_per_atom": 26}, "notes_on_the_results": {"notes": ["The relaxed crystal is itself among the listed phases, one from Alexandria.", "No lower state came from starting with parallel or opposed spins."]}, "run_times": {"relaxation_and_ground_state": ["The learned potential PET-MAD, first guess at the structure, which DFT may not use (8 atoms): 11 s on 4 vCPUs (AMD EPYC).", "r²SCAN single point, 11 runs: from 6 s (8 atoms, 288 k-points, light settings) to 29 s (16 atoms, 120 k-points, spin-polarised, light settings) on 4 vCPUs, summing to 3.0 min.", "r²SCAN single point (16 atoms, 144 k-points, spin-polarised, light settings): 10 s on 16 vCPUs (AMD EPYC).", "r²SCAN relaxation (8 atoms, 288 k-points, 7 steps): 26 s on 4 vCPUs (Intel Xeon Platinum 8175M).", "r²SCAN single point with band energies (8 atoms, 400 k-points, bands at 292 k-points): 24 s on 4 vCPUs (Intel Xeon 6975P-C).", "Together these used 19 vCPU-minutes."]}}